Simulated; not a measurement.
{"formula": "Lu5Si3", "space_group": "P6_3/mcm", "property": "electric field gradients and quadrupole couplings", "method": {"name": "r²SCAN", "program": "dft", "known_error": "In our tests on 74 crystals, 83 quadrupole couplings of various elements lay typically 10% from the measured ones, and within 25% four times in five, though small ones can be far off."}, "notes": ["The gradients are for atoms at rest. Vzz is the tensor's principal value of largest size. A coupling is the size of eQVzz/h, for the isotope's tabulated quadrupole moment Q (Stone, IAEA, INDC(NDS)-0833, 2021). A site's number counts its element's sites in the structure's order.", "Spin–orbit coupling is left out, which can move the gradients at and beside Lu. In our tests it moved some heavy elements' by next to nothing, and Bi's in Bi₂Se₃ by over half."], "caution": "Some of these results are doubtful; see the notes after them.", "values": {"sites": {"Lu1": {"Vzz_1e21_V_per_m2": -0.31, "asymmetry": 0.0, "Vzz_axis": "along c (towards a neighbouring Lu)", "isotope": "175Lu", "quadrupole_coupling_size_MHz": 26.4, "highest_NQR_line_MHz": 5.66}, "Lu2": {"Vzz_1e21_V_per_m2": -12.8, "asymmetry": 0.59, "Vzz_axis": "at right angles to c (towards a neighbouring Si)", "isotope": "175Lu", "quadrupole_coupling_size_MHz": 1083, "highest_NQR_line_MHz": 224}, "Si": {"Vzz_1e21_V_per_m2": 2.91, "asymmetry": 0.15}}}, "structure": {"cell": {"a": 8.187, "c": 6.13}, "sites": [["Lu", "4d", "1/3", "2/3", 0], ["Lu", "6g", 0.2419, 0, 0.25], ["Si", "6g", 0.6056, 0, 0.25]], "relaxed_in": "r²SCAN", "starting_structure": "a measured one from the Crystallography Open Database"}, "ground_state": {"method": "r²SCAN", "program": "dft", "energy_above_hull_meV_per_atom": 0, "magnetic_order": "none"}, "notes_on_the_results": {"notes": ["At Lu1, a coarser mesh of k-points changes the gradient by 9%.", "At Si, a coarser mesh of k-points may change the gradient by up to a quarter, or by 0.04 × 10²¹ V/m² where it is small."]}, "run_times": {"this_property": ["r²SCAN single point with electric field gradients (16 atoms, 704 k-points): 25 s on 16 vCPUs (AMD EPYC).", "r²SCAN single point with electric field gradients (16 atoms, 288 k-points): 49 s on 4 vCPUs (AMD EPYC).", "Together these used 9.9 vCPU-minutes."]}}